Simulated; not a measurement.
{"formula": "LaPd2In2", "space_group": "P2_1/m", "property": "Bader charges", "method": {"name": "r²SCAN, with Bader's analysis of the density", "program": "our DFT code", "known_error": "In our tests on over 100 crystals, our DFT code's and VASP's mean charges of an element differed by 0.01 e in the median, and by about 0.3 e at most, in perchlorates, where our DFT code's match a calculation with all the electrons."}, "notes": ["Sites are numbered by element in the order of the structure's list, and are given only where an element's atoms differ by 0.05 e or more.", "A Bader charge is not an oxidation state: in a salt it's usually smaller, and in an alloy it also counts how the atoms share the space.", "Our own script averages the atoms' charges, and gives any maximum of the density on a bond between two like atoms of a non-metal or metalloid to those atoms.", "Electrons between the atoms, as in an electride, count as an atom's unless the density has a maximum there."], "caution": "The crystal's structure or ground state is in some doubt; see the notes after the results.", "structure": {"cell": {"a": 4.896, "b": 4.705, "c": 10.039, "beta": 96.64}, "sites": [["La", "2e", 0.2602, 0.25, 0.2614], ["Pd", "2e", 0.1837, 0.25, 0.8726], ["Pd", "2e", 0.6676, 0.25, 0.5011], ["In", "2e", 0.1923, 0.25, 0.612], ["In", "2e", 0.7163, 0.25, 0.9957]], "relaxed_in": "r²SCAN", "starting_structure": "a calculated one from the Alexandria database"}, "values": {"mean_charges_e": {"La": 1.58, "Pd": -0.98, "In": 0.19}, "charges_of_unlike_sites_e": {"Pd1": -1.07, "Pd2": -0.88, "In1": 0.25, "In2": 0.13}, "mean_basin_volumes_Å3": {"La": 23.9, "Pd": 23.5, "In": 22.0}}, "ground_state": {"method": "r²SCAN", "program": "our DFT code", "energy_above_hull_meV_per_atom": 28, "magnetic_order": "none"}, "notes_on_the_results": {"notes": ["The remaining notes are on the crystal's structure and ground state.", "The crystal's relaxation moved far from the starting structure.", "Learned potentials relaxed some other structures of this formula and put them higher, and DFT didn't calculate them, so one may still be lower."]}, "run_times": {"this_property": ["Our DFT code, r²SCAN single point with Bader charges (10 atoms, 384 k-points): 16 s on 16 vCPUs (AMD EPYC)."]}}